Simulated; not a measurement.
{"formula": "FeCo5", "space_group": "Cmmm", "property": "magnetic ground state among collinear orders", "method": {"name": "r²SCAN", "program": "dft", "known_error": "On metals of V to Ni other than oxides and halides in our tests, it told rightly whether a magnet has a net moment or is an antiferromagnet in 82 of 96, made strong magnets' net moments 14% too large on average, and gave moments to 13 of 22 that have no magnetic order. Its competing phases and elements may have used one too. Put on one zero, their energies agreed within 0.13 meV per atom in nine of ten, but about one magnetic run in fifty ended in another state."}, "notes": ["The moments are spins alone, and a site's is that within a sphere whose radius is about 0.4 of its atom's shortest bond.", "A label such as Co1 counts that element's sites, in the structure's order.", "Moments that are too large can reverse the polarisation's sign, as they do in iron.", "r²SCAN puts the magnetic metals Cr, Fe and Co too low in energy beside many of their compounds, so one that has been made can seem unstable, most of all where that element is among its competing phases.", "In our tests r²SCAN made most magnetic metals' net moments too large, a few by over half. A weak moment can be several times too large, and even a large one may not be real."], "caution": "Some of these results are doubtful; see the notes after them.", "values": {"magnetic_order": "ferromagnetic", "kind_of_order_is_decided_in_this_method": true, "net_moment_μB_per_formula_unit": 11.84, "magnetisation_T": 2.09, "site_moments_μB": {"Fe": 2.95, "Co1": 1.94, "Co2": 1.92, "Co3": 1.9}, "spin_polarisation_at_fermi_level_percent": -56, "list_of_orders": [{"order": "parallel spins", "energy_meV_per_magnetic_atom": 0}, {"order": "spins opposed in all of the Co2–Co2 pairs at 2.44 Å, all of the Co2–Co3 pairs at 2.45 Å, none of the Co1–Fe pairs at 2.48 Å and none of the Co1–Co3 pairs at 2.52 Å", "energy_meV_per_magnetic_atom": 175}, {"order": "spins opposed in none of the Co2–Co2 pairs at 2.44 Å, half of the Co2–Co3 pairs at 2.45 Å, half of the Co1–Fe pairs at 2.48 Å and none of the Co1–Co3 pairs at 2.52 Å", "energy_meV_per_magnetic_atom": 233}, {"order": "Co opposed to Fe (spins opposed in none of the Co2–Co2 pairs at 2.44 Å, none of the Co2–Co3 pairs at 2.45 Å, all of the Co1–Fe pairs at 2.48 Å and none of the Co1–Co3 pairs at 2.52 Å)", "energy_meV_per_magnetic_atom": 241}]}, "structure": {"cell": {"a": 3.508, "b": 10.685, "c": 3.518}, "sites": [["Fe", "2a", 0, 0, 0], ["Co", "2c", 0.5, 0, 0.5], ["Co", "4i", 0, 0.3293, 0], ["Co", "4j", 0, 0.1695, 0.5]], "relaxed_in": "r²SCAN", "starting_structure": "a calculated one from the Alexandria database"}, "ground_state": {"method": "r²SCAN", "program": "dft", "energy_above_hull_meV_per_atom": 59}, "notes_on_the_results": {"notes": ["By their coarse meshes of k-points, the list's energies can be several meV off.", "The polarisation is averaged over about 0.1 eV, and is negative since it favours the minority spin.", "This is the lowest state found from 29 collinear starts. The list's distances and energies, per Fe or Co atom, are from rougher runs with fewer k-points, on the structure relaxed from parallel spins. With the two compared states relaxed and with the full k-points, the best other state lies 155 meV per Fe or Co atom higher. The list leaves out further states, from +267 up."]}}